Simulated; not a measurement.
{"formula": "YInBr6", "space_group": "C2", "property": "band gap", "method": {"name": "HSE06, without phonons or spin–orbit coupling, but for the values that name the coupling", "program": "dft", "known_error": "In our tests on 31 oxides and halides of Zn, Cd, Ga, In, Ge, Sn or Sb, HSE06's gap was nearly always narrower than the measured one, by 0.55 eV on average."}, "notes": ["Coordinates of k are in the reciprocal axes of the conventional cell."], "structure": {"cell": {"a": 6.889, "b": 11.922, "c": 6.739, "beta": 109.65}, "sites": [["Y", "2a", 0, 0, 0], ["In", "2a", 0, 0.3325, 0], ["Br", "4c", 0.2333, 0.1719, 0.2513], ["Br", "4c", 0.2379, 0.3358, 0.7553], ["Br", "4c", 0.2546, 0.9903, 0.7525]], "relaxed_in": "r²SCAN+rVV10", "starting_structure": "a calculated one from the Open Quantum Materials Database"}, "values": {"band_gap_eV": 3.77, "gap_type": "indirect", "valence_top_at": "zone-boundary point k = (0, 1, 0)", "conduction_bottom_at": "Γ", "least_direct_gap_eV": 3.8, "least_direct_gap_at": "Γ", "band_gap_with_spin_orbit_eV": 3.71}, "ground_state": {"method": "r²SCAN+rVV10", "program": "dft", "energy_above_hull_meV_per_atom": 12, "band_gap_eV": 3.08, "magnetic_order": "none"}, "notes_on_the_results": {"notes": ["The gap with spin–orbit coupling is HSE06's, less the 0.06 eV that the coupling takes from the gap in r²SCAN on this structure.", "In r²SCAN the coupling makes the gap direct."]}, "run_times": {"this_property": ["HSE06 single point with band energies (8 atoms, 3×3×3 k-mesh, bands at 7 k-points): 23 s on 16 vCPUs (Intel Xeon).", "r²SCAN single point, 2 runs (8 atoms): 16 s (36 k-points) and 35 s (180 k-points) on 4 vCPUs (Intel Xeon).", "r²SCAN single point with band energies, 2 runs (8 atoms, 36 k-points): 12 s (bands at 10 k-points) and 44 s (bands at 68 k-points) on 4 vCPUs (Intel Xeon).", "r²SCAN+SOC single point with band energies (8 atoms, 36 k-points, with a search for the band edges over many further k-points): 36 s on 16 vCPUs (Intel Xeon).", "Together these used 23 vCPU-minutes.", "Of these, the runs added for a study of the band edges with spin–orbit coupling (methods run: r²SCAN, r²SCAN+SOC) used 17 vCPU-minutes.", "A calculation may also rest on runs that weren't added for it."]}}